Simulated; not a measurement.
{"formula": "RuSbO4", "space_group": "P2/c", "property": "altermagnetism and spin splitting", "method": {"name": "r²SCAN", "program": "dft", "known_error": "Its classing of a given order agreed with a second analysis for all 137 antiferromagnets in our tests, so it is as sure as the calculated order and structure."}, "notes": ["These values belong to the calculated collinear order, which may well not be the real one, and another order would have others.", "In the calculated order, spins are opposed in half of the Ru–Ru pairs at 3.05 Å. The real crystal's pattern can be another.", "The values leave out spin–orbit coupling.", "The remaining notes are on the crystal's structure and ground state.", "The magnetic orders were compared without spin–orbit coupling, which is strong on Ru, and can change which is lowest.", "r²SCAN can choose the wrong magnetic order, or give one to a crystal that really has none."], "caution": "The crystal's structure or ground state is in some doubt; see the notes after the results.", "values": {"is_altermagnet": false, "largest_spin_moment_within_a_sphere_μB": 0.63}, "structure": {"cell": {"a": 4.596, "b": 5.641, "c": 5.171, "beta": 90.18}, "sites": [["Ru", "2e", 0, 0.1438, 0.25], ["Sb", "2f", 0.5, 0.6599, 0.25], ["O", "4g", 0.2404, 0.1082, 0.5815], ["O", "4g", 0.2718, 0.3903, 0.0771]], "relaxed_in": "r²SCAN", "starting_structure": "a calculated one from the Open Quantum Materials Database"}, "ground_state": {"method": "r²SCAN", "program": "dft", "energy_above_hull_meV_per_atom": 79, "magnetic_order": "antiferromagnetic"}, "notes_on_the_results": {"notes": ["It isn't an altermagnet, since a translation takes one spin's atoms to the other's, which makes the two spins' bands the same at every k-point. None of the orders that were searched is one.", "The remaining notes are on the crystal's structure and ground state.", "The crystal lies 79 meV per atom above another structure of this formula, one from Alexandria in space group I4_1md.", "In its magnetic order, a distortion strains the crystal by up to 1.0% and shifts atoms by up to 0.03 Å, which is averaged out in the structure that is given.", "Without a U, the gap in r²SCAN of a compound with moments on an open d shell can be several times too narrow."]}}